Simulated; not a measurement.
{"formula": "Pd4PtCu3", "space_group": "Pmma", "property": "relaxed structure and formation energy", "method": {"name": "r²SCAN", "program": "dft", "known_error": "On alloys and other crystals with few anions or none in our tests, it missed measured formation enthalpies by 0.05 eV per atom and volumes by 1.5% on average. Its competing phases and elements may have used any of our builds. Put on one zero, their energies agreed within 0.13 meV per atom in nine of ten, but about one magnetic run in fifty ended in another state."}, "notes": ["A learned potential took the relaxation's first steps, and DFT finished it. No distortion of lower symmetry was looked for, except any that an order of spins or orbitals brings, so the crystal may be unstable against one.", "The values with spin–orbit coupling rest on a further run, with no atom moved. All the others leave it out.", "The hull is built from a list of measured and predicted phases of these elements, in the same method. Most of those were relaxed by a learned potential and then loosely by DFT, which in a few left the potential's cell as it was.", "In our tests the cohesive energies of 22 transition metals missed by 0.4 eV per atom on average, and a compound carries its elements' errors in proportion.", "The states at the Fermi level are averaged over about 0.1 eV.", "A label such as Pd1 counts that element's sites, in the structure's order.", "The formation energy is relative to fcc Pd (ferromagnetic in r²SCAN, unlike the real metal; the moments lower that metal by about 10 meV per Pd atom), fcc Pt and fcc Cu.", "Our list of phases has no other structure of this formula, so none was compared."], "values": {"formation_energy_eV_per_atom": -0.088, "energy_above_hull_meV_per_atom": 24, "cohesive_energy_eV_per_atom": 4.31, "band_gap_eV": 0.0, "states_at_fermi_level_per_eV_per_atom": 0.67, "unenhanced_sommerfeld_coefficient_mJ_per_K2_per_mol_of_atoms": 1.58, "density_g_per_cm3": 12.19, "volume_Å3_per_atom": 13.81, "magnetic_order": "none", "formation_energy_with_spin_orbit_eV_per_atom": -0.089, "band_gap_with_spin_orbit_eV": 0.0, "states_at_fermi_level_with_spin_orbit_per_eV_per_atom": 0.65, "dimensions_of_bonding": 3, "is_polar": false, "nearest_neighbours_Å": {"Pd–Pd": 2.65, "Pd–Cu": 2.66, "Pd–Pt": 2.69}, "neighbours": {"Pd1": "4 Pd (1 at 2.65, 2 at 2.73 and 1 at 2.74 Å), 6 Cu (2 at 2.67, 2 at 2.68 and 2 at 2.71 Å) and 2 Pt at 2.69 Å [cuboctahedron]", "Pd2": "6 Cu at 2.66 to 2.72 Å, 4 Pd (1 at 2.67, 1 at 2.72 and 2 at 2.73 Å) and 2 Pt at 2.69 Å [anticuboctahedron]", "Pt": "8 Pd at 2.69 Å and 4 Cu (2 at 2.70 and 2 at 2.71 Å) [cuboctahedron]", "Cu1": "8 Pd (4 at 2.67 and 4 at 2.68 Å), 2 Pt at 2.70 Å and 2 Cu at 2.71 Å [cuboctahedron]", "Cu2": "8 Pd (2 at 2.66, 4 at 2.71 and 2 at 2.72 Å), 2 Cu at 2.70 Å and 2 Pt at 2.71 Å [anticuboctahedron]", "Cu3": "8 Pd (2 at 2.66, 4 at 2.68 and 2 at 2.69 Å) and 4 Cu (2 at 2.70 and 2 at 2.71 Å) [anticuboctahedron]"}, "lowest_mixture_of_other_formulas": [{"formula": "PdCu", "space_group": "Pm-3m", "share_of_atoms": 0.5, "formation_energy_eV_per_atom": -0.124, "structure_is_from": "the Materials Project"}, {"formula": "Pd2PtCu", "space_group": "Cmmm", "share_of_atoms": 0.5, "formation_energy_eV_per_atom": -0.102, "structure_is_from": "Alexandria"}], "energy_above_that_mixture_meV_per_atom": 24}, "structure": {"cell": {"a": 8.845, "b": 5.391, "c": 4.635}, "sites": [["Pd", "4g", 0, 0.2539, 0], ["Pd", "4k", 0.25, 0.2524, 0.3445], ["Pt", "2c", 0, 0, 0.5], ["Cu", "2d", 0, 0.5, 0.5], ["Cu", "2e", 0.25, 0, 0.8366], ["Cu", "2f", 0.25, 0.5, 0.8397]], "relaxed_in": "r²SCAN", "before_relaxation": {"source": "a calculated one from the Alexandria database", "space_group": "Pmma", "cell": {"a": 8.908, "b": 5.504, "c": 4.667}, "sites": [["Pd", "4g", 0, 0.2537, 0], ["Pd", "4k", 0.25, 0.2523, 0.3485], ["Pt", "2c", 0, 0, 0.5], ["Cu", "2d", 0, 0.5, 0.5], ["Cu", "2e", 0.25, 0, 0.8414], ["Cu", "2f", 0.25, 0.5, 0.8442]]}}, "notes_on_the_results": {"notes": ["The relaxed crystal is itself among the listed phases, one from Alexandria.", "No lower state came from starting with parallel or opposed spins."]}, "run_times": {"relaxation_and_ground_state": ["The learned potential PET-MAD, first guess at the structure, which DFT may not use (16 atoms): 14 s on 4 vCPUs (AMD EPYC).", "r²SCAN single point, 2 runs (16 atoms): 38 s (144 k-points, light settings) and 39 s (48 k-points, spin-polarised) on 4 vCPUs (Intel Xeon).", "r²SCAN single point, 9 runs: from 12 s (16 atoms, 144 k-points, spin-polarised, light settings) to 82 s (32 atoms, 72 k-points, spin-polarised, light settings) on 16 vCPUs, summing to 5.1 min.", "r²SCAN relaxation (16 atoms, 180 k-points, 6 steps): 37 s on 16 vCPUs (Intel Xeon).", "r²SCAN single point with band energies (16 atoms, 216 k-points, bands at 195 k-points): 29 s on 16 vCPUs (Intel Xeon).", "r²SCAN single point with density of states (16 atoms, 108 k-points, 864-point k-mesh for the density of states): 30 s on 16 vCPUs (Intel Xeon).", "r²SCAN+SOC single point with density of states (16 atoms, 108 k-points, 864-point k-mesh for the density of states): 1.9 min on 16 vCPUs (Intel Xeon).", "Together these used 2.4 vCPU-hours."]}}